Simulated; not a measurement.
{"formula": "La2O3", "space_group": "P-3m1", "property": "electric field gradients and quadrupole couplings", "method": {"name": "r²SCAN", "program": "dft", "known_error": "In our tests on 74 crystals, 83 quadrupole couplings of various elements lay typically 10% from the measured ones, and within 25% four times in five, though small ones can be far off."}, "notes": ["The gradients are for atoms at rest. Vzz is the tensor's principal value of largest size. A coupling is the size of eQVzz/h, for the isotope's tabulated quadrupole moment Q (Stone, IAEA, INDC(NDS)-0833, 2021). A site's number counts its element's sites in the structure's order.", "The remaining notes are on the crystal's structure and ground state.", "The gap in r²SCAN is typically 20 to 30% too narrow, by our tests."], "caution": "The crystal's structure or ground state is in some doubt; see the notes after the results.", "structure": {"cell": {"a": 3.935, "c": 6.126}, "sites": [["La", "2d", "1/3", "2/3", 0.2461], ["O", "1a", 0, 0, 0], ["O", "2d", "1/3", "2/3", 0.6461]], "relaxed_in": "r²SCAN", "starting_structure": "a calculated one from the Alexandria database"}, "values": {"sites": {"La": {"Vzz_1e21_V_per_m2": 11.7, "asymmetry": 0.0, "Vzz_axis": "along c (towards a neighbouring O)", "isotope": "139La", "quadrupole_coupling_size_MHz": 58.3, "highest_NQR_line_MHz": 12.5}, "O1": {"Vzz_1e21_V_per_m2": -0.89, "asymmetry": 0.0, "isotope": "17O", "quadrupole_coupling_size_MHz": 0.55, "highest_NQR_line_MHz": 0.165}, "O2": {"Vzz_1e21_V_per_m2": 0.77, "asymmetry": 0.0, "isotope": "17O", "quadrupole_coupling_size_MHz": 0.477, "highest_NQR_line_MHz": 0.143}}}, "measured": ["The measured quadrupole coupling of its La atoms is 59 MHz, for ¹³⁹La, by nuclear magnetic resonance, on a powder (Spencer Noakes, thesis, 2013)."], "ground_state": {"method": "r²SCAN", "program": "dft", "energy_above_hull_meV_per_atom": 0, "magnetic_order": "none"}, "notes_on_the_results": {"notes": ["The remaining notes are on the crystal's structure and ground state.", "The crystal's relaxation moved far from the starting structure.", "The crystal's relaxation began in space group C2/m with 15 atoms in the primitive cell, and ended within 0.03 Å of the higher symmetry of space group P-3m1."]}, "run_times": {"this_property": ["r²SCAN single point with electric field gradients (5 atoms, 450 k-points): 5 s on 4 vCPUs (AMD EPYC)."]}}